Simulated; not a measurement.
{"formula": "NbPd2", "space_group": "Immm", "property": "surface energy and work function", "of": {"face": "(0 0 1)", "termination": "Pd, with Nb at 1.40 Å beneath it as cut"}, "method": {"name": "r²SCAN on a slab", "program": "dft", "known_error": "In our r²SCAN tests, work functions were 0.2 eV too low on average and up to 0.7 (37 faces of 16 crystals), and five elements' mean surface energies within 21% of measurement; compounds' are untested."}, "notes": ["The surface stress is rough: in our test on one face of a metal, it went from 0.8 to 1.9 N/m with the mesh and the thickness.", "The cut breaks 36.0 Pd–Pd (2.80 Å) and 18.0 Nb–Pd (2.81 Å) bonds per nm², for the two new faces together.", "The slab is bare and stoichiometric. A learned potential (PET-OMat) chose its cut and starting positions, from which r²SCAN relaxed it. A reconstruction may have been missed, and no other thickness was tried."], "values": {"surface_energy_J_per_m2": 2.13, "work_function_eV": 4.74, "tensile_surface_stress_averaged_over_directions_N_per_m": 2.3, "outer_atoms_move_out_from_slab_middle_A": {"Pd": -0.05}}, "structure": {"cell": {"a": 2.827, "b": 3.93, "c": 8.41}, "sites": [["Nb", "2a", 0, 0, 0], ["Pd", "4i", 0, 0, 0.3336]], "relaxed_in": "r²SCAN", "starting_structure": "a calculated one from the Materials Project", "slab": {"atoms": 12, "thickness_A": 16.8, "surface_cell": {"a": 2.83, "b": 3.93, "gamma": 90.0}}}, "ground_state": {"method": "r²SCAN", "program": "dft", "energy_above_hull_meV_per_atom": 0, "magnetic_order": "none"}, "run_times": {"this_property": ["The learned potential PET-OMat, first guess at the structure, which DFT may not use (3 atoms): 15 s on 4 vCPUs (AMD EPYC).", "The learned potential PET-OMat, screening and relaxations of candidate slabs, 3 runs (at most 112 atoms): from 18 s (1 face) to 48 s (13 faces) on 16 vCPUs, summing to 85 s.", "r²SCAN relaxation in a fixed cell, 3 runs (cell with vacuum): from 29 s (12 atoms, 130 k-points, 4 steps) to 70 s (21 atoms, 64 k-points, 3 steps) on 16 vCPUs, summing to 2.2 min.", "r²SCAN single point, 3 runs (cell with vacuum): from 27 s (12 atoms, 280 k-points) to 58 s (12 atoms, 240 k-points) on 16 vCPUs (Intel Xeon), summing to 2.1 min.", "r²SCAN single point, 3 runs (3 atoms): from 33 s (4,176 k-points) to 55 s (4,560 k-points) on 4 vCPUs (AMD EPYC), summing to 2.3 min.", "Together these used 1.7 vCPU-hours.", "These runs were for 3 cuts of its faces together."]}}